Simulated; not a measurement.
{"formula": "YZn2Sn2", "space_group": "Cmcm", "property": "Bader charges", "method": {"name": "r²SCAN, with Bader's analysis of the density", "program": "our DFT code", "known_error": "In our tests on over 100 crystals, our DFT code's and VASP's mean charges of an element differed by 0.01 e in the median, and by about 0.3 e at most, in perchlorates, where our DFT code's match a calculation with all the electrons."}, "notes": ["Sites are numbered by element in the order of the structure's list, and are given only where an element's atoms differ by 0.05 e or more.", "A Bader charge is not an oxidation state: in a salt it's usually smaller, and in an alloy it also counts how the atoms share the space.", "Our own script averages the atoms' charges, and gives any maximum of the density on a bond between two like atoms of a non-metal or metalloid to those atoms.", "Electrons between the atoms, as in an electride, count as an atom's unless the density has a maximum there.", "The values leave out spin–orbit coupling.", "The remaining notes are on the crystal's structure and ground state.", "r²SCAN puts grey tin, the reference for Sn, about 0.1 eV per atom too far below white tin, the metal (against the real difference in Mehl et al., arXiv:2010.07168). So a metal's formation energy can be about 0.1 eV too high for each Sn atom, as our fit to measured intermetallics also finds, with a wide scatter. That changes its energy above the hull only where elemental Sn is a competing phase."], "structure": {"cell": {"a": 4.332, "b": 22.576, "c": 4.347}, "sites": [["Y", "4c", 0, 0.1403, 0.25], ["Zn", "4c", 0, 0.5359, 0.25], ["Zn", "4c", 0, 0.9691, 0.25], ["Sn", "4c", 0, 0.3852, 0.25], ["Sn", "4c", 0, 0.75, 0.25]], "relaxed_in": "r²SCAN", "starting_structure": "a calculated one from the Alexandria database"}, "values": {"mean_charges_e": {"Y": 1.53, "Zn": -0.13, "Sn": -0.63}, "charges_of_unlike_sites_e": {"Sn1": -0.7, "Sn2": -0.57}, "mean_basin_volumes_Å3": {"Y": 16.5, "Zn": 16.4, "Sn": 28.5}}, "ground_state": {"method": "r²SCAN", "program": "our DFT code", "energy_above_hull_meV_per_atom": 54, "magnetic_order": "none"}, "run_times": {"this_property": ["Our DFT code, r²SCAN single point with Bader charges (10 atoms, 480 k-points): 48 s on 4 vCPUs (AMD EPYC)."]}}